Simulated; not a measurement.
{"formula": "C14H14Cl2Zr", "space_group": "C2/c", "property": "refractive index and optical absorption", "method": {"name": "r²SCAN+rVV10 by independent particles, moved to HSE06's gap, without excitons, local fields, phonons or spin–orbit coupling", "program": "dft", "known_error": "In our tests on three crystals of molecules or rare-gas atoms the refractive index was 6 to 9% too high, partly because their relaxed cells are denser than the measured ones."}, "notes": ["The onsets rest on HSE06's gap, which is too narrow in such crystals, and leave out excitons, which lower a real edge and so take back much of that error, or reverse it. In our two tests, that gap lay 0.3 and 0.4 eV above the measured edge of absorption.", "The remaining notes are on the crystal's structure and ground state.", "In a crystal of molecules, the gap in r²SCAN+rVV10 was typically 35 to 45% narrower than by G₀W₀ in our tests."], "values": {"refractive_index_at_long_wavelengths": 1.88, "electronic_permittivity": 3.54, "refractive_index_at_589_nm": 1.95, "refractive_index_at_589_nm_by_polarisation": {"along c": 1.87, "along b": 1.92, "perpendicular to the bc plane": 2.06}, "birefringence_at_long_wavelengths": 0.151, "birefringence_at_589_nm": 0.195, "abbe_number": 16, "onset_of_direct_absorption_at_1_per_μm_eV": 3.36, "onset_above_band_gap_eV": 0.08, "onset_of_direct_absorption_at_10_per_μm_eV": 3.45, "direct_absorption_at_589_nm_per_μm": 0, "efficiency_of_an_ideal_solar_cell_0.5_μm_thick_by_direct_absorption_percent": 1.6}, "structure": {"cell": {"a": 14.402, "b": 6.576, "c": 14.064, "beta": 103.25}, "sites": [["Zr", "4e", 0, 0.2176, 0.25], ["C", "8f", 0.039, 0.4626, 0.3879], ["C", "8f", 0.0674, 0.272, 0.4311], ["C", "8f", 0.1004, 0.4888, 0.8252], ["C", "8f", 0.1452, 0.1989, 0.3947], ["C", "8f", 0.1645, 0.3485, 0.3281], ["C", "8f", 0.194, 0.0069, 0.4205], ["C", "8f", 0.2244, 0.4554, 0.1028], ["H", "8f", 0.0181, 0.4428, 0.599], ["H", "8f", 0.0354, 0.1917, 0.4824], ["H", "8f", 0.0978, 0.3511, 0.7827], ["H", "8f", 0.1594, 0.099, 0.9608], ["H", "8f", 0.1885, 0.4397, 0.6419], ["H", "8f", 0.1916, 0.3083, 0.0842], ["H", "8f", 0.219, 0.3384, 0.2869], ["Cl", "8f", 0.0901, 0.0267, 0.6743]], "relaxed_in": "r²SCAN+rVV10", "starting_structure": "a measured one from the Crystallography Open Database"}, "ground_state": {"method": "r²SCAN+rVV10", "program": "dft", "energy_above_hull_meV_per_atom": 157, "magnetic_order": "none"}, "notes_on_the_results": {"notes": ["Every transition is moved up by 0.73 eV, which makes the least direct gap 3.32 eV, as in HSE06. The band gap in HSE06 is 3.28 eV, and without phonons nothing is absorbed between the two.", "The transition across r²SCAN+rVV10's least direct gap, at Γ, is forbidden or nearly so: its Kane energy 2|p|²/m is under 0.01 eV. The first transition at that point whose mean Kane energy is 1 eV or more lies 1.34 eV higher.", "Some polarisation reaches 1 per μm at 3.35 eV, and at 4.33 eV all of them do, a spread of 0.98 eV. The first polarisation lies at 34° from a and the last along b, 90° apart. In between, the strongest absorption falls back to 0.07 per μm, at 3.76 eV.", "Up to 10 eV, the mean ε₂, smoothed by 0.1 eV, has 6 peaks, of which the lowest in energy and the most prominent are 1.7 at 3.5 eV, 4.6 at 5.0 eV, 3.2 at 6.6 eV and 3.9 at 7.7 eV."]}, "run_times": {"this_property": ["HSE06 single point with band energies (62 atoms, 16 k-points, bands at 6 k-points): 36 s on 32 vCPUs (AMD EPYC).", "r²SCAN+rVV10 single point with independent-particle optics (62 atoms, 30 k-points, 260 bands, k·p interpolation between the k-points): 35 s on 16 vCPUs (AMD EPYC).", "r²SCAN+rVV10 single point with independent-particle optics (62 atoms, 30 k-points, 1 k-point for the optics, 98 empty bands): 64 s on 16 vCPUs (Intel Xeon).", "Together these used 46 vCPU-minutes."]}}